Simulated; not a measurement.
{"formula": "CaFe2O4", "space_group": "Pmmn", "property": "orbital make-up of the electronic states", "method": {"name": "r²SCAN+U (U = 2.5 eV on Fe), with Löwdin's projections of the states", "program": "our DFT code", "known_error": "In our tests on eleven compounds of Cr to Ni, VASP's U, which acts on other orbitals than our DFT code's, gave the d states 1 to 9 points more of the valence edge, in one made the lowest empty state another band's, and moved the d states' centre up by up to 0.4 eV and the anion's p down by up to 0.6 in the five where those were compared, while another choice of orbitals often changes a share by 10 to 60% of itself."}, "notes": ["Our DFT code projects the states on free atoms' orbitals, made orthogonal by Löwdin's method, and our own script averages over energy, so counts and shares are approximate.", "A shell's centre is the mean energy of the middle 80% of its filled states, over all its element's atoms, and its marks are the means around their 10% and 90% points. Its count includes its share of the bonds, so a formally empty shell has one too.", "What a shell has below the lowest energy that is counted, as in the 2s bands of N, O and F, is left out, so its count can be short.", "Energies are from the valence-band top, and states are counted down to −12 eV. A shell may have gaps between its marks, so its centre is a mean and needn't be a level. Weight in a distant band can pull a mark far out, and the centre too.", "The U lowers the filled states of the shell that it acts on and raises the empty ones, so these figures depend on its size.", "The shares of the highest filled and the lowest empty state are means over any states that are degenerate with them. Those within 0.3 eV can differ, since a flatter band nearby can outweigh that state.", "The rest of the states lies in shells that aren't named, such as most elements' outer s, or in no orbital, as between the atoms. Most metals' empty p shells aren't projected on, so their neighbours' counts and shares take in part of that weight.", "The empty d shell of Ca is projected on for the shares, and not for the counts.", "The d shell of Ca is wide enough to take in part of the neighbours' states, so its weight in the filled states can be too high.", "The remaining notes are on the crystal's structure and ground state.", "In our tests on oxides, the gap in r²SCAN with a U missed measured ones by 0.5 eV on average, and was about as often too wide as too narrow.", "r²SCAN+U can choose the wrong magnetic order, or give one to a crystal that really has none."], "caution": "The crystal's structure or ground state is in some doubt; see the notes after the results.", "structure": {"origin_choice": 2, "cell": {"a": 5.954, "b": 11.119, "c": 5.171}, "sites": [["Ca", "2a", 0.25, 0.25, 0.1423], ["Ca", "2b", 0.25, 0.75, 0.4688], ["Fe", "4c", 0, 0, 0], ["Fe", "4e", 0.25, 0.016, 0.5032], ["O", "4e", 0.25, 0.0984, 0.8409], ["O", "4e", 0.25, 0.5899, 0.1822], ["O", "8g", 0.0025, 0.6044, 0.6661]], "relaxed_in": "r²SCAN+U (U = 2.5 eV on Fe)", "starting_structure": "a calculated one from the Alexandria database"}, "values": {"filled_shells": {"Fe 3d": {"electrons_per_atom": 5.7, "centre_eV": -6.03, "lower_mark_eV": -7.5, "upper_mark_eV": -2.3}, "O 2p": {"electrons_per_atom": 5.2, "centre_eV": -2.95, "lower_mark_eV": -5.4, "upper_mark_eV": -1.0}}, "shares_within_0.3_eV_of_the_valence_band_top_percent": {"O 2p": 80, "Fe 3d": 18, "Ca 3d": 1, "the rest": 1}, "shares_within_0.3_eV_of_the_conduction_band_bottom_percent": {"Fe 3d": 90, "O 2p": 5, "Ca 3d": 2, "the rest": 2}, "shares_of_the_highest_filled_state_percent": {"O 2p": 80, "Fe 3d": 18, "Ca 3d": 1, "the rest": 1}, "shares_of_the_lowest_empty_state_percent": {"Fe 3d": 91, "O 2p": 4, "Ca 3d": 3, "the rest": 2}}, "ground_state": {"method": "r²SCAN+U", "program": "our DFT code", "energy_above_hull_meV_per_atom": 46, "magnetic_order": "antiferromagnetic"}, "notes_on_the_results": {"notes": ["The remaining notes are on the crystal's structure and ground state.", "The crystal lies 46 meV per atom above another structure of this formula, one from the Materials Project in space group Pnma."]}, "run_times": {"this_property": ["Our DFT code, r²SCAN+U single point with density of states, 2 runs (28 atoms, 75 k-points, 550-point k-mesh for the density of states, spin-polarised): 4.7 to 4.9 min each on 16 vCPUs (Intel Xeon).", "Of these, the runs added for the analysis of the shells (methods run: r²SCAN+U) used 78 vCPU-minutes.", "Of these, the runs added for the analysis of the band edges (methods run: r²SCAN+U) used 75 vCPU-minutes.", "A calculation may also rest on runs that weren't added for it."]}}